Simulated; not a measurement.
{"formula": "SrAl2", "space_group": "Imma", "property": "plasma frequency and Fermi velocity", "method": {"name": "r²SCAN", "program": "Our DFT code and BoltzTraP2 26.3.1", "known_error": "In our tests on 28 metals, its plasma frequencies missed the measured ones by 13% in the median and were mostly too high, most of all in the magnets Fe and FeSn, at 1.7 and 2.6 times the measured."}, "notes": ["BoltzTraP2 interpolated the bands from 1462 irreducible k-points. The sums over the Fermi surface are at 300 K, without spin–orbit coupling. The plasma frequency is Drude's, unscreened. All electrons are taken to have one mean free path λ, which isn't calculated. Correlations that make electrons heavier are left out."], "caution": "The crystal's structure or ground state is in some doubt; see the notes after the results.", "values": {"plasma_frequency_eV": 2.42, "rms_fermi_velocity_1e5_m_per_s": 5.94, "resistivity_times_mean_free_path_1e-16_ohm_m2": 54.2, "lowest_plasma_frequency_eV": 1.86, "highest_plasma_frequency_eV": 3.09, "resistivity_times_mean_free_path_along_best_axis_1e-16_ohm_m2": 35.7, "resistivity_times_mean_free_path_along_worst_axis_1e-16_ohm_m2": 84.0}, "structure": {"cell": {"a": 4.798, "b": 7.929, "c": 7.915}, "sites": [["Sr", "4e", 0, 0.25, 0.0507], ["Al", "8h", 0, 0.0694, 0.6603]], "relaxed_in": "r²SCAN", "starting_structure": "a calculated one from the Materials Project"}, "ground_state": {"method": "r²SCAN", "program": "our DFT code", "energy_above_hull_meV_per_atom": 0, "magnetic_order": "none"}, "notes_on_the_results": {"notes": ["The plasma frequency is 3.09 eV along a, 2.14 along c and 1.86 along b, with a root mean square of 2.42.", "The resistivity times λ is 35.7 × 10⁻¹⁶ Ω m² along a, 64.8 along c and 84.0 along b, with a harmonic mean of 54.2.", "The remaining notes are on the crystal's structure and ground state.", "Only estimates put some other structures of this formula higher, so one may still be lower. They rest partly on a stored DFT result in VASP's r²SCAN, shifted by a fit to the scale of our DFT code's r²SCAN, and partly on a structure that a learned potential relaxed, and DFT didn't."]}, "run_times": {"this_property": ["Our DFT code, r²SCAN single point with band energies (6 atoms, 320 k-points, bands at 89 k-points): 9 s on 4 vCPUs (Intel Xeon).", "Our DFT code, r²SCAN single point with band energies, 6 runs (6 atoms, 320 k-points): from 3 s (bands at 206 k-points) to 14 s (bands at 1,462 k-points) on 16 vCPUs (AMD EPYC), summing to 39 s.", "BoltzTraP2, band interpolation and Boltzmann transport, 4 runs (6 atoms): from 4 s (4 bands, 89 irreducible k-points) to 11 s (5 bands, 1,462 irreducible k-points) on 4 vCPUs, summing to 23 s.", "Together these used 13 vCPU-minutes."]}}